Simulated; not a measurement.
{"formula": "Hf3TiO8", "space_group": "P-1", "property": "quasiparticle band gap", "method": {"name": "G₀W₀ from r²SCAN with the DFT code's correction for the incomplete basis, without phonons or spin–orbit coupling, but for the values that name the coupling", "program": "The DFT code, with the basis correction from", "known_error": "In our tests on 28 compounds of Ti, V or Cr, G₀W₀ from r²SCAN with the basis correction and the self-energy's diagonal alone missed 9 measured band gaps by 0.3 eV on average (by 6% in the median) and by 0.9 at worst, and was too wide in 7 and too narrow in 2. It lay from 0.27 eV below to 2.61 eV above the 19 measured optical gaps, which excitons can lower, and differed from them by 32% in the median. Spin–orbit coupling was included in 24 of those tests."}, "notes": ["For the gap with spin–orbit coupling, each band edge is moved as the coupling moves it in r²SCAN.", "Excitons absorb light below this gap: by some tens of meV in a covalent semiconductor, by up to several tenths of an eV in an oxide, and by 1 to 4 eV where molecular ions or separate groups, such as NO₂⁻ or VO₄³⁻, hold them.", "Coordinates of k are in the reciprocal axes of the conventional cell."], "structure": {"cell": {"a": 5.044, "b": 5.26, "c": 10.203, "alpha": 90.66, "beta": 90.83, "gamma": 99.17}, "sites": [["Hf", "2i", 0.2154, 0.2859, 0.4804], ["Hf", "2i", 0.2183, 0.2916, 0.9786], ["Hf", "2i", 0.2201, 0.794, 0.7704], ["Ti", "2i", 0.2484, 0.7938, 0.2731], ["O", "2i", 0.0391, 0.0346, 0.6243], ["O", "2i", 0.0505, 0.0217, 0.1219], ["O", "2i", 0.0613, 0.533, 0.6248], ["O", "2i", 0.0633, 0.5293, 0.1342], ["O", "2i", 0.4273, 0.6471, 0.407], ["O", "2i", 0.426, 0.6567, 0.9168], ["O", "2i", 0.4337, 0.137, 0.3383], ["O", "2i", 0.4449, 0.16, 0.8323]], "relaxed_in": "r²SCAN", "starting_structure": "an ordered model of a disordered alloy, made by putting other elements into a structure from the Materials Project or the Crystallography Open Database and relaxing it with the learned potential PET-OMat"}, "values": {"band_gap_eV": 4.69, "gap_type": "indirect, but nearly direct", "valence_top_at": "Γ", "conduction_bottom_at": "zone-boundary point k = (0, 0.5, −0.5)", "least_direct_gap_eV": 4.74, "least_direct_gap_at": "Γ", "numerical_error_eV": 0.25, "quasiparticle_weight_at_valence_top": 0.76, "quasiparticle_weight_at_conduction_bottom": 0.74, "gap_between_the_same_states_in_r²SCAN_eV": 3.33, "gap_between_the_same_states_with_bare_exchange_eV": 16.3, "band_gap_with_spin_orbit_eV": 4.69, "least_direct_gap_with_spin_orbit_eV": 4.74}, "ground_state": {"method": "r²SCAN", "program": "dft", "energy_above_hull_meV_per_atom": 27, "band_gap_eV": 3.32, "band_gap_with_spin_orbit_eV": 3.32, "magnetic_order": "none"}, "notes_on_the_results": {"notes": ["Other k-points, in another valley or along a flat band, lie so near an edge in energy that whether the gap is direct is too close to tell. Taken at face value, the valence band is 0.04 eV lower at a point near k = (0.25, 0, 0) than at Γ, and the conduction band is 0.02 eV higher at the zone-boundary point k = (−0.5, 0.5, 0.5) than at the zone-boundary point k = (0, 0.5, −0.5).", "On 18 k-points, with the screening and the empty bands cut off at 100 eV, G₀W₀'s gap is an unconverged 4.82 eV between the final edge states. Extrapolating the mesh, from 12 and 18 points, changes that by −0.03 eV. The DFT code's own correction for the incomplete basis, taken from two further runs on that finer mesh, one without it and one with it and with the program's own choice of bands and screening cutoff, changes it by −0.10 eV. An edge lies between the mesh's points, where the correction is interpolated. The numerical error is about ±0.25 eV, mostly from the basis. The basis's share of that error isn't measured for this crystal, but is taken as 40% of the correction, and at least 0.25 eV.", "The compact d levels of Ti converge very slowly with the basis in GW, so where they form a band edge, the gap rests on the DFT code's correction for that basis, and may be off by a few tenths of an eV. Its accuracy isn't established for Ti, where the error may be larger.", "Spin–orbit coupling changes r²SCAN's gap by under 0.02 eV.", "As is usual, this G₀W₀ takes only the self-energy's diagonal, and linearises the quasiparticle equation. The weights Z are from the runs without the basis correction.", "The DFT code gives the quasiparticle levels and their correction for the basis, and our own scripts extrapolate them in k-points and interpolate them onto a denser mesh of k-points."]}, "run_times": {"this_property": ["G₀W₀@r²SCAN quasiparticle energies with their ground state, 2 runs (24 atoms, 745 bands, 100 eV screening cutoff): 25 s (12 k-points) and 53 s (18 k-points) on 16 vCPUs (AMD EPYC).", "r²SCAN single point with band energies (24 atoms, 40 k-points, bands at 12 k-points): 9 s on 16 vCPUs (AMD EPYC).", "r²SCAN single point with band energies (24 atoms, 40 k-points, bands at 2 k-points): 20 s on 4 vCPUs (AMD EPYC).", "G₀W₀@r²SCAN quasiparticle energies without the basis correction, with their ground state (24 atoms, 18 k-points, 745 bands, 100 eV screening cutoff): 7.2 min on 4 vCPUs (Intel Xeon).", "G₀W₀@r²SCAN quasiparticle energies with the basis correction, with their ground state (24 atoms, 18 k-points, 590 bands, 101 eV screening cutoff): 9.6 min on 4 vCPUs (Intel Xeon).", "r²SCAN+SOC single point with band energies (24 atoms, 40 k-points, with a search for the band edges over many further k-points): 43 s on 16 vCPUs (AMD EPYC).", "Together these used 1.7 vCPU-hours."]}}